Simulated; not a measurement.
{"formula": "Al11O15N", "space_group": "P1", "property": "large polarons", "method": {"name": "r²SCAN, by Fröhlich's model and Feynman's solution of it, from the band masses, the Born charges and the vibrations at Γ", "program": "dft", "known_error": "In our tests on six simple semiconductors and halides, the electrons' coupling lay within 20% of the value that follows from measurements in five (listed by Devreese, arXiv:cond-mat/0004497) and was half of it in CuCl (whose measured phonon we took from memory), and holes, edges of d or f bands and compounds of Pb, Bi or Po weren't tested."}, "notes": ["Masses are in electron masses, at the polar phonons' energy from each band edge, and α is the Fröhlich coupling. The model leaves out short-range forces, which can trap a carrier whatever its α.", "The remaining notes are on the crystal's structure and ground state.", "The gap in r²SCAN is typically 20 to 30% too narrow, by our tests."], "structure": {"cell": {"a": 5.58, "b": 5.642, "c": 7.872, "alpha": 89.85, "beta": 88.84, "gamma": 89.77}, "sites": [["Al", "1a", 0, 0, 0], ["Al", "1a", 0.0009, 0.4875, 0.0002], ["Al", "1a", 0.0145, 0.2455, 0.6168], ["Al", "1a", 0.0311, 0.7396, 0.3555], ["Al", "1a", 0.2668, 0.2421, 0.2382], ["Al", "1a", 0.2721, 0.7498, 0.7372], ["Al", "1a", 0.5007, 0.745, 0.1191], ["Al", "1a", 0.5196, 0.236, 0.8568], ["Al", "1a", 0.5343, 0.002, 0.4844], ["Al", "1a", 0.5328, 0.4884, 0.4743], ["Al", "1a", 0.7596, 0.7499, 0.738], ["O", "1a", 0.0163, 0.9745, 0.7453], ["O", "1a", 0.0171, 0.5157, 0.7461], ["O", "1a", 0.035, 0.4869, 0.2278], ["O", "1a", 0.0365, 0.9951, 0.2283], ["O", "1a", 0.242, 0.7405, 0.978], ["O", "1a", 0.2484, 0.2436, 0.9927], ["O", "1a", 0.2812, 0.2465, 0.4818], ["O", "1a", 0.283, 0.7342, 0.4968], ["O", "1a", 0.497, 0.4889, 0.245], ["O", "1a", 0.4975, 0.9958, 0.2508], ["O", "1a", 0.5161, 0.5079, 0.7297], ["O", "1a", 0.7531, 0.2488, 0.4987], ["O", "1a", 0.7619, 0.7383, 0.4896], ["O", "1a", 0.7754, 0.7425, 0.9853], ["O", "1a", 0.7877, 0.2458, 0.972], ["N", "1a", 0.5149, 0.9737, 0.727]], "relaxed_in": "r²SCAN", "starting_structure": "a calculated one from the Materials Project"}, "values": {"electron_frohlich_coupling": 1.56, "electron_polaron_binding_meV": 162, "electron_polaron_mass_m_e": 0.53, "hole_frohlich_coupling": null, "hole_polaron_binding_meV": null, "hole_polaron_mass_m_e": null, "mean_longitudinal_polar_phonon_meV": 102}, "ground_state": {"method": "r²SCAN", "program": "dft", "energy_above_hull_meV_per_atom": 53, "magnetic_order": "none"}, "notes_on_the_results": {"notes": ["ε∞ is 3.08 and ε₀ is 8.81, and 1/ε∞ − 1/ε₀, as a mean over directions, is 0.212. The longitudinal polar modes that screen most lie between 73 and 120 meV.", "Electrons: the conductivity mass is 0.40, and α uses ⟨√m⟩² = 0.40. Summed over the polar modes, α is 1.56, and with a mean phonon of 102 meV the length √(ħ/2mω) is 9.7 Å. The polaron is bound by 162 meV, and its mass is 0.53.", "Holes: the conductivity mass is 2.5, and α uses ⟨√m⟩² = 4.7. Summed over the polar modes, α is 5.29, and with a mean phonon of 102 meV the length √(ħ/2mω) is 2.8 Å. The polaron is bound by 585 meV, and its mass is 230. With the band's anisotropy, the coupling is taken to add to the polaron's mass as α = 9.65 would in a round band. By direction and band, the masses run from about 0.75 to 25 or more, so one mass stands for them only roughly. The polaron's binding and mass are unsure, and α is rough, since the length is too short for a model that treats the crystal as a continuum. None of these numbers for the holes counts as a value, since in r²SCAN another valley, or a flat stretch of the band, lies within 0.05 eV of their edge, and the model leaves that out."]}, "run_times": {"this_property": ["r²SCAN DFPT Γ-point phonons, permittivity and Born charges with their ground state (27 atoms, 36 k-points, further k-points of its own for the field's response): 62 s on 16 vCPUs (AMD EPYC).", "r²SCAN single point with band energies, 4 runs (27 atoms, 36 k-points): from 10 s (bands at 29 k-points) to 21 s (bands at 189 k-points) on 16 vCPUs (AMD EPYC), summing to 56 s.", "Together these used 31 vCPU-minutes."]}}